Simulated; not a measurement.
{"formula": "Ti4Mo2C3Sb3", "space_group": "C2/c", "property": "Mössbauer parameters", "of": {"nucleus": "121Sb"}, "method": {"name": "r²SCAN", "program": "dft", "known_error": "In our tests its isomer shifts missed 16 measured ones by 0.5 mm/s on average, and its quadrupole couplings missed 83 measured ones of various elements, three of them Sb's, by 10% in the median."}, "notes": ["The parameters are for atoms at rest. Velocities are for the γ ray of 37.13 keV. The coupling is eQVzz, for the ground level's tabulated quadrupole moment Q of −543 mb (Stone, IAEA, INDC(NDS)-0833, 2021). A site's number counts its element's sites in the structure's order.", "The isomer shift is against InSb, from the density at the nucleus by a straight line that is fitted to the measured shifts of 16 sites. In our tests that line put InSb itself at +0.47 mm/s, and not at zero. How well it ranks similar crystals hasn't been tested.", "Spin–orbit coupling is left out, which can move the gradients at and beside Sb. In our tests it moved some heavy elements' by next to nothing, and Bi's in Bi₂Se₃ by over half."], "values": {"sites": {"Sb1": {"isomer_shift_mm_per_s": 0.32, "quadrupole_coupling_mm_per_s": 8.66, "Vzz_1e21_V_per_m2": -19.8, "asymmetry": 0.47, "Vzz_axis": "at 42° to its shortest bond (to Ti)"}, "Sb2": {"isomer_shift_mm_per_s": 0.27, "quadrupole_coupling_mm_per_s": 8.97, "Vzz_1e21_V_per_m2": -20.5, "asymmetry": 0.55, "Vzz_axis": "at 42° to its shortest bond (to Ti)"}}, "mean_isomer_shift_mm_per_s": 0.29}, "structure": {"cell": {"a": 9.842, "b": 5.696, "c": 13.133, "beta": 104.37}, "sites": [["Ti", "8f", 0.1112, 0.0832, 0.0845], ["Ti", "8f", 0.2218, 0.0836, 0.4155], ["Mo", "8f", 0.0599, 0.4147, 0.9237], ["C", "4c", 0.25, 0.25, 0], ["C", "8f", 0.0853, 0.2436, 0.4998], ["Sb", "4e", 0, 0.909, 0.25], ["Sb", "8f", 0.1642, 0.4193, 0.2514]], "relaxed_in": "r²SCAN", "starting_structure": "a calculated one from the Open Quantum Materials Database"}, "ground_state": {"method": "r²SCAN", "program": "dft", "energy_above_hull_meV_per_atom": 57, "magnetic_order": "none"}, "notes_on_the_results": {"notes": ["By Löwdin's projections, Sb1's valence shell holds 1.60 s and 3.56 p electrons, of which the p orbital along the axis of Vzz holds 1.33 electrons, and the two across it 1.12 each on average; Sb2's valence shell holds 1.61 s and 3.57 p electrons, of which the p orbital along the axis of Vzz holds 1.34 electrons, and the two across it 1.12 each on average. These counts move charge from anions to cations, so they compare only between sites with like neighbours, and to about 0.03 electron. In our tests such counts followed large changes of a gradient, but not always those of about 10%. In a few test crystals an s electron was worth about −19 mm/s of shift, and a p electron +1."]}, "run_times": {"this_property": ["r²SCAN single point with electric field gradients, 2 runs (24 atoms): 34 s (300 k-points) and 35 s (576 k-points) on 16 vCPUs.", "r²SCAN single point (24 atoms, 240 k-points): 2.4 min on 16 vCPUs (Intel Xeon).", "Together these used 57 vCPU-minutes."]}}